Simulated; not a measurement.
{"formula": "V6Au2CN", "space_group": "P4/mmm", "property": "orbital make-up of the electronic states", "method": {"name": "r²SCAN, with Löwdin's projections of the states", "program": "our DFT code", "known_error": "In our tests on 61 crystals, our DFT code and VASP agreed within 0.05 eV on a centre and 1 point on a share nine times in ten, but another choice of orbitals often changes a share by 10 to 60% of itself, and typically moves a centre by 0.1 eV, or by 0.3 for an early metal's d and 0.7 for a metal's p."}, "notes": ["Our DFT code projects the states on free atoms' orbitals, made orthogonal by Löwdin's method, and our own script averages over energy, so counts and shares are approximate.", "A shell's centre is the mean energy of the middle 80% of its filled states, over all its element's atoms, and its marks are the means around their 10% and 90% points. Its count includes its share of the bonds, so a formally empty shell has one too.", "What a shell has below the lowest energy that is counted, as in the 2s bands of N, O and F, is left out, so its count can be short.", "Energies are from the Fermi level, and states are counted down to −12 eV. A shell may have gaps between its marks, so its centre is a mean and needn't be a level. Weight in a distant band can pull a mark far out, and the centre too.", "Densities of states are of both spins, and are converged to about 5%, except beside narrow peaks and in dips. Those at the Fermi level are averaged over about 0.1 eV, so beside a steep edge they take in its tail.", "The rest of the states lies in shells that aren't named, such as most elements' outer s, or in no orbital, as between the atoms. Most metals' empty p shells aren't projected on, so their neighbours' counts and shares take in part of that weight.", "These states are calculated without spin–orbit coupling, which would split Au 5d.", "The remaining notes are on the crystal's structure and ground state.", "r²SCAN can give a metal moments that are too large, or that the real one lacks, and can choose the wrong order."], "caution": "The crystal's structure or ground state is in some doubt; see the notes after the results.", "structure": {"cell": {"a": 4.004, "c": 7.997}, "sites": [["V", "2e", 0, 0.5, 0.5], ["V", "2f", 0, 0.5, 0], ["V", "2g", 0, 0, 0.251], ["Au", "2h", 0.5, 0.5, 0.2501], ["C", "1a", 0, 0, 0], ["N", "1b", 0, 0, 0.5]], "relaxed_in": "r²SCAN", "starting_structure": "a calculated one, made by putting other elements into a structure from the Materials Project or the Crystallography Open Database and relaxing it with the learned potential PET-OMat"}, "values": {"filled_shells": {"V 3d": {"electrons_per_atom": 3.8, "centre_eV": -2.15, "lower_mark_eV": -5.8, "upper_mark_eV": -0.6}, "Au 5d": {"electrons_per_atom": 9.5, "centre_eV": -5.41, "lower_mark_eV": -6.1, "upper_mark_eV": -4.0}, "C 2p": {"electrons_per_atom": 3.4, "centre_eV": -4.41, "lower_mark_eV": -6.5, "upper_mark_eV": -2.8}, "N 2p": {"electrons_per_atom": 4.2, "centre_eV": -6.08, "lower_mark_eV": -7.5, "upper_mark_eV": -4.1}}, "states_at_the_fermi_level_per_eV_per_atom": 0.42, "mean_states_per_eV_per_atom_in_ranges_from_the_fermi_level": {"−1.5 to 0 eV": 0.81, "−0.3 to 0 eV": 0.33, "0 to 0.3 eV": 0.64, "0 to 1.5 eV": 0.97}, "shares_at_the_fermi_level_percent": {"V 3d": 86, "Au 5d": 4, "N 2p": 2, "C 2p": 1, "the rest": 8}, "states_at_the_fermi_level_per_eV_per_atom_of_its_element": {"V 3d": 0.61, "Au 5d": 0.087, "C 2p": 0.042, "N 2p": 0.066}}, "ground_state": {"method": "r²SCAN", "program": "our DFT code", "energy_above_hull_meV_per_atom": 1, "magnetic_order": "antiferromagnetic"}, "notes_on_the_results": {"notes": ["Within 1.5 eV of the Fermi level the density of states, per eV and atom and averaged over about 0.1 eV, is highest (1.58) at the lower end of that range. Within 1.5 eV of the Fermi level it is lowest (0.32) at −0.20 eV.", "The remaining notes are on the crystal's structure and ground state.", "In its magnetic order, a distortion strains the crystal by up to 0.6% and shifts atoms by up to 0.02 Å, which is averaged out in the structure that is given."]}, "run_times": {"this_property": ["Our DFT code, r²SCAN single point with density of states (20 atoms, 210 k-points, 1,296-point k-mesh for the density of states, spin-polarised): 3.5 min on 16 vCPUs (AMD EPYC)."]}}